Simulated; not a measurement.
{"formula": "Ba6PN2F3", "space_group": "C2/m", "property": "electronic permittivity and Born charges", "method": {"name": "HSE06 perturbation theory, with the ions held, on the structure from r²SCAN+rVV10", "program": "dft", "known_error": "In our tests of HSE06 on 19 crystals without moments, the electronic permittivity was typically 2% from the measured one, and at worst 35% too low."}, "notes": ["The indices and the reflectance, at normal incidence, hold well below the gap and above the vibrations, and the polarisability is by Clausius and Mossotti's relation. A single permittivity is a mean over directions, and the single index and the reflectance follow from the mean electronic permittivity. The principal indices are listed lowest first, and the birefringence is their spread.", "Tensors have x along a and y in the plane of a and b, and a Born tensor is that of the atom at its site's listed position, with a row for each direction of the field. An element's sites are numbered in the structure's order.", "The remaining notes are on the crystal's structure and ground state.", "The gap in r²SCAN+rVV10 is typically 20 to 30% too narrow, by our tests."], "caution": "Some of these results are doubtful; see the notes after them.", "structure": {"cell": {"a": 7.175, "b": 12.469, "c": 7.025, "beta": 110.8}, "sites": [["Ba", "4i", 0.281, 0, 0.7531], ["Ba", "8j", 0.2325, 0.3162, 0.7658], ["P", "2a", 0, 0, 0], ["N", "4g", 0, 0.3313, 0], ["F", "2d", 0, 0.5, 0.5], ["F", "4h", 0, 0.1622, 0.5]], "relaxed_in": "r²SCAN+rVV10", "starting_structure": "a calculated one from the Alexandria database"}, "values": {"electronic_permittivity": 4.86, "refractive_index": 2.2, "principal_refractive_indices": [2.049, 2.265, 2.291], "birefringence": 0.242, "reflectance_below_the_gap": 0.141, "electronic_polarisability_Å3_per_formula_unit": 39.5, "electronic_permittivity_tensor": [[5.25, 0, -0.04], [0, 5.13, 0], [-0.04, 0, 4.2]], "born_charges_e": [{"site": "Ba1", "mean": 2.58, "tensor": [[2.83, 0, -0.11], [0, 2.6, 0], [-0.03, 0, 2.32]]}, {"site": "Ba2", "mean": 2.53, "tensor": [[2.73, 0.07, 0.05], [0.13, 2.8, 0.08], [-0.02, -0.01, 2.06]]}, {"site": "P", "mean": -3.07, "tensor": [[-3.47, 0, -0.03], [0, -3.59, 0], [0.02, 0, -2.16]]}, {"site": "N", "mean": -3.37, "tensor": [[-4.1, 0, 0.07], [0, -3.85, 0], [0.06, 0, -2.17]]}, {"site": "F1", "mean": -1.83, "tensor": [[-1.75, 0, 0.05], [0, -1.61, 0], [0.2, 0, -2.12]]}, {"site": "F2", "mean": -1.82, "tensor": [[-1.58, 0, -0.07], [0, -1.75, 0], [-0.11, 0, -2.13]]}]}, "ground_state": {"method": "r²SCAN+rVV10", "program": "dft", "energy_above_hull_meV_per_atom": 61, "magnetic_order": "none"}, "notes_on_the_results": {"notes": ["Where the gap without exact exchange is narrow or closed, as it is here, HSE06's electronic permittivity can be far off.", "The structure's stability wasn't tested in HSE06. In r²SCAN+rVV10 a vibration at Γ is imaginary, at 55i cm⁻¹."]}, "run_times": {"this_property": ["HSE06 single point (12 atoms, 3×3×3 k-mesh): 7 s on 16 vCPUs (AMD EPYC).", "HSE06 DFPT permittivity and Born charges with their ground state (12 atoms, 3×3×3 k-mesh, further k-points of its own for the field's response): 79 s on 32 vCPUs (Intel Xeon).", "Together these used 44 vCPU-minutes."]}}